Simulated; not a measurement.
{"formula": "RuSbAs", "space_group": "Pmn2_1", "property": "quasiparticle band gap", "method": {"name": "G₀W₀ from r²SCAN with the DFT code's correction for the incomplete basis, without phonons or spin–orbit coupling, but for the values that name the coupling", "program": "The DFT code, with the basis correction from", "known_error": "In our tests on 13 compounds of Ru, Pd, Os, Ir or Pt, G₀W₀ from r²SCAN with the basis correction and the self-energy's diagonal alone missed 8 measured band gaps by 0.1 eV on average (by 13% in the median) and by 0.3 at worst, and was too wide in 5 and too narrow in 3. It lay from 0.12 eV below to 0.54 eV above the 5 measured optical gaps, which excitons can lower, and differed from them by 10% in the median. Spin–orbit coupling was included in those tests."}, "notes": ["For the gap with spin–orbit coupling, each band edge is moved as the coupling moves it in r²SCAN.", "Coordinates of k are in the reciprocal axes of the conventional cell."], "caution": "Some of these results are doubtful; see the notes after them.", "structure": {"cell": {"a": 3.117, "b": 5.703, "c": 6.463}, "sites": [["Ru", "2a", 0, 0.2298, 0], ["Sb", "2a", 0, 0.4205, 0.369], ["As", "2a", 0, 0.066, 0.6432]], "relaxed_in": "r²SCAN", "starting_structure": "a calculated one from the Open Quantum Materials Database"}, "values": {"band_gap_eV": 0.62, "gap_type": "indirect", "valence_top_at": "zone-boundary point k = (0.5, 0.5, 0.5)", "conduction_bottom_at": "near k = (0.26, 0, 0)", "least_direct_gap_eV": 0.98, "least_direct_gap_at": "near k = (0.25, 0, 0.3)", "numerical_error_eV": 0.25, "quasiparticle_weight_at_valence_top": 0.77, "quasiparticle_weight_at_conduction_bottom": 0.74, "gap_between_the_same_states_in_r²SCAN_eV": 0.42, "gap_between_the_same_states_with_bare_exchange_eV": 4.7, "band_gap_with_spin_orbit_eV": 0.55, "valence_top_with_spin_orbit_at": "near k = (0.13, 0.38, 0)", "least_direct_gap_with_spin_orbit_eV": 0.96}, "ground_state": {"method": "r²SCAN", "program": "dft", "energy_above_hull_meV_per_atom": 23, "band_gap_eV": 0.41, "band_gap_with_spin_orbit_eV": 0.37, "magnetic_order": "none"}, "notes_on_the_results": {"notes": ["In r²SCAN the valence-band top is at a point near k = (0.13, 0.37, 0.02), where G₀W₀'s band is too near its own top to tell which is higher.", "On 128 k-points, with the screening and the empty bands cut off at 100 eV, G₀W₀'s gap is an unconverged 0.86 eV between the final edge states. Extrapolating the mesh, from 64 and 128 points, changes that by 0.00 eV. The DFT code's own correction for the incomplete basis, taken from two further runs on that finer mesh, one without it and one with it and with the program's own choice of bands and screening cutoff, changes it by −0.24 eV. An edge lies between the mesh's points, where the correction is interpolated. The numerical error is about ±0.25 eV, mostly from the basis. The basis's share of that error isn't measured for this crystal, but is taken as 40% of the correction, and at least 0.25 eV.", "The compact d levels of Ru converge very slowly with the basis in GW, so where they form a band edge, the gap rests on the DFT code's correction for that basis, and may be off by a few tenths of an eV. Its accuracy isn't established for Ru, where the error may be larger.", "As is usual, this G₀W₀ takes only the self-energy's diagonal, and linearises the quasiparticle equation. The weights Z are from the runs without the basis correction.", "The DFT code gives the quasiparticle levels and their correction for the basis, and our own scripts extrapolate them in k-points and interpolate them onto a denser mesh of k-points."]}, "run_times": {"this_property": ["G₀W₀@r²SCAN quasiparticle energies with their ground state (6 atoms, 64 k-points, 307 bands, 100 eV screening cutoff): 1.7 min on 4 vCPUs (Intel Xeon).", "G₀W₀@r²SCAN quasiparticle energies with their ground state (6 atoms, 128 k-points, 307 bands, 100 eV screening cutoff): 65 s on 16 vCPUs (Intel Xeon).", "r²SCAN single point with band energies, 2 runs (6 atoms, 200 k-points): 14 s (bands at 32 k-points) and 18 s (bands at 5 k-points) on 4 vCPUs (Intel Xeon).", "G₀W₀@r²SCAN quasiparticle energies without the basis correction, with their ground state (6 atoms, 128 k-points, 307 bands, 100 eV screening cutoff): 6.7 min on 4 vCPUs (Intel Xeon).", "G₀W₀@r²SCAN quasiparticle energies with the basis correction, with their ground state (6 atoms, 128 k-points, 218 bands, 100 eV screening cutoff): 7.1 min on 4 vCPUs (Intel Xeon).", "r²SCAN+SOC single point with band energies (6 atoms, 144 k-points, with a search for the band edges over many further k-points): 13 s on 16 vCPUs (Intel Xeon).", "Together these used 85 vCPU-minutes."]}}